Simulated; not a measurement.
{"formula": "LaCu2Sb2O4S2", "space_group": "I4/mmm", "property": "plasma frequency and Fermi velocity", "method": {"name": "r²SCAN+rVV10", "program": "The DFT code and BoltzTraP2 26.3.1", "known_error": "In our tests on 28 metals, its plasma frequencies missed the measured ones by 13% in the median and were mostly too high, most of all in the magnets Fe and FeSn, at 1.7 and 2.6 times the measured."}, "notes": ["BoltzTraP2 interpolated the bands from 302 irreducible k-points. The sums over the Fermi surface are at 300 K, without spin–orbit coupling. The plasma frequency is Drude's, unscreened. All electrons are taken to have one mean free path λ, which isn't calculated. Correlations that make electrons heavier are left out."], "structure": {"cell": {"a": 3.814, "c": 23.829}, "sites": [["La", "2a", 0, 0, 0], ["Cu", "4d", 0, 0.5, 0.25], ["Sb", "4e", 0, 0, 0.3916], ["O", "8g", 0, 0.5, 0.0656], ["S", "4e", 0, 0, 0.1933]], "relaxed_in": "r²SCAN+rVV10", "starting_structure": "a calculated one from the Alexandria database"}, "values": {"plasma_frequency_eV": 1.79, "rms_fermi_velocity_1e5_m_per_s": 2.84, "resistivity_times_mean_free_path_1e-16_ohm_m2": 46.5, "lowest_plasma_frequency_eV": 0.48, "highest_plasma_frequency_eV": 2.17, "resistivity_times_mean_free_path_along_best_axis_1e-16_ohm_m2": 32.3, "resistivity_times_mean_free_path_along_worst_axis_1e-16_ohm_m2": 382}, "ground_state": {"method": "r²SCAN+rVV10", "program": "dft", "energy_above_hull_meV_per_atom": 68, "magnetic_order": "none"}, "notes_on_the_results": {"notes": ["The plasma frequency is 2.17 eV in the ab plane and 0.48 along c, with a root mean square of 1.79. On their own k-mesh, these sums have 0.24 states per eV and atom at the Fermi level.", "The resistivity times λ is 32.3 × 10⁻¹⁶ Ω m² in the ab plane and 382 along c, with a harmonic mean of 46.5."]}, "run_times": {"this_property": ["r²SCAN+rVV10 single point with band energies, 5 runs (11 atoms, 256 k-points): from 6 s (bands at 65 k-points) to 14 s (bands at 320 k-points) on 16 vCPUs (AMD EPYC), summing to 47 s.", "BoltzTraP2, band interpolation and Boltzmann transport, 3 runs (11 atoms, 5 bands): from 2 s (65 irreducible k-points) to 4 s (302 irreducible k-points) on 4 vCPUs (AMD EPYC), summing to 9 s.", "Together these used 13 vCPU-minutes."]}}